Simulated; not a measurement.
{"formula": "HgZn3Te4", "space_group": "Pmn2_1", "property": "point defect", "of": {"defect": "interstitial Zn"}, "method": {"name": "r²SCAN+rVV10 supercell at one k-point, searched from several starting structures in PBEsol, corrected for its size, and set against HSE06's band edges", "program": "VASP 6.6.1, with our DFT code for the band edges and the permittivity, and pydefect 0.10.1 for the correction", "known_error": "This sort of defect wasn't checked systematically, but donors' levels deeper than 0.1 eV were 0.4 eV from measured ones on average, and anion vacancies' 0.6 eV; formation energies were 0.5 eV off for Schottky and Frenkel pairs, nearly all in halides, and a like calculation of neutral oxygen vacancies was 0.8 eV off."}, "notes": ["Charges from +2 to 0 were calculated, in a supercell of 48 atoms whose images lie 10.4 Å apart. There, at one mean-value k-point, away from Γ, VASP relaxed seven defect structures with PBEsol, and then, with r²SCAN+rVV10, the best at each charge that the defect held. A relaxation stops, often at its first step in the second functional, once it is predicted to gain under 4 meV more in the first or 8 meV in the second, and that gain is counted. One that runs out of steps may have up to 50 meV left. The size correction (after Kumagai and Oba) uses a static permittivity of 11.6 to 12.3 by axis.", "The remaining notes are on the crystal's structure and ground state.", "Without spin–orbit coupling, a narrow gap in r²SCAN+rVV10 of a compound of Sb, Te, Hg or Tl can be too wide as well as too narrow.", "With spin–orbit coupling a gap in r²SCAN+rVV10 is usually too narrow, so it needn't be nearer the real one than the gap without."], "caution": "Some of these results are doubtful; see the notes after them.", "structure": {"cell": {"a": 8.719, "b": 7.549, "c": 7.193}, "sites": [["Hg", "2a", 0, 0.1658, 0], ["Zn", "2a", 0, 0.8273, 0.4953], ["Zn", "4b", 0.2496, 0.335, 0.4935], ["Te", "2a", 0, 0.1617, 0.3906], ["Te", "2a", 0, 0.8155, 0.8617], ["Te", "4b", 0.2388, 0.6594, 0.3604]], "relaxed_in": "r²SCAN+rVV10", "starting_structure": "a calculated one from the Alexandria database"}, "values": {"host_band_gap_eV": 1.64, "stable_charges": [2, 1, 0], "further_charges_may_be_stable": true, "transition_levels": [{"charges": "+2/+1", "above_valence_band_eV": 0.67, "below_conduction_band_eV": 0.97}, {"charges": "+1/0", "above_valence_band_eV": 0.79, "below_conduction_band_eV": 0.86}], "formation_energy_with_fermi_level_at_valence_band_top_eV": {"+2": 0.98, "+1": 1.65, "0": 2.43}, "formation_energy_with_fermi_level_in_mid_gap_eV": 2.43, "growth_for_these_energies": {"favours_the_defect": "most", "chemical_potentials_from_elements_at_0_K_eV": {"Zn": -0.75}, "in_equilibrium_with": ["the phases into which the crystal would decompose, in its place", "elemental Hg", "solid HgTe from the Materials Project", "solid ZnTe from the Materials Project"]}, "opposite_growth": {"chemical_potentials_from_elements_at_0_K_eV": {"Zn": -1.07}, "in_equilibrium_with": ["the phases into which the crystal would decompose, in its place", "elemental Te", "solid ZnTe from the Materials Project"], "adds_to_formation_energy_eV": 0.32}, "unpaired_electrons": {"+2": 0, "+1": 1, "0": 0}, "capture_of_a_carrier": {"charge_before": 1, "captures": "electron", "zero_phonon_line_eV": 0.86, "relaxation_energy_eV": 0.14, "mean_phonon_energy_meV": 15, "huang_rhys_factor": 9.4, "classical_barrier_to_nonradiative_capture_eV": 0.88, "emission_peak_if_radiative_eV": 0.71, "emission_width_at_300_K_eV": 0.21}}, "ground_state": {"method": "r²SCAN+rVV10", "program": "our DFT code", "energy_above_hull_meV_per_atom": 9, "magnetic_order": "none"}, "notes_on_the_results": {"notes": ["Aligned by the mean electrostatic potential, HSE06's valence-band top lies 0.24 eV below r²SCAN+rVV10's, and its conduction-band bottom 0.23 eV above r²SCAN+rVV10's, whose gap is 1.18 eV with the supercell's settings. These values leave out spin–orbit coupling, which narrows the ground state's gap by 0.25 eV. Unless it is said below, a deep level stays put while those edges move, so its depth changes by that edge's shift.", "At a charge of +2, it has 3 Te at 2.60 Å, 1 Hg at 2.83 Å and 2 Zn at 2.87 Å. At a charge of +1, with one unpaired electron and 39% of the atoms' spin on one Zn, it has 3 Zn at 2.77 to 3.01 Å, 6 Te at 2.83 to 3.35 Å and 1 Hg at 3.46 Å. At a charge of 0, it has 3 Zn at 2.71 to 2.99 Å, 4 Te at 2.79 to 3.08 Å and 1 Hg at 3.35 Å.", "These energies put the crystal 9 meV per atom above its competing phases of other formulas, which is within the functional's error, so it is taken as level with them, which narrows the chemical potentials' range or fixes them. From its element at 0 K, whatever else that would form, it costs 0.75 eV less.", "At a charge of +1 the defect can capture an electron from the conduction-band bottom, which frees 0.86 eV. The atoms then move, by 3.6 amu^½ Å in mass-weighted distance, and give 0.14 eV to phonons, so the emission peaks at 0.71 eV. Of that relaxation, 0.05 eV is the correction for the cell's size, mostly for the ions' polarisation beyond it. The motion and its forces are only those within the cell. By the forces that set off that motion, the phonons' mean energy is 15 meV, and so the Huang–Rhys factor is 9.4. That makes the band 0.11 eV wide at half its height in the cold, and 0.21 eV at 300 K. The two states' parabolas cross 0.88 eV up, which is the classical barrier to capture without light. Any error in HSE06's gap passes into these energies. Stiff modes rule the phonons' mean energy, so the Huang–Rhys factor is a lower bound. In our tests in GaN, this method's emission peaks were 0.15 to 0.9 eV too low.", "No run was made at a negative charge, since the search stops where PBEsol shows no level of the defect's own for more electrons, so such a state isn't ruled out.", "The charge +1 is stable by only 0.06 eV, which is within this method's error, so it may not be stable at all. Each charge's spin was chosen at a k-point that splits degenerate levels, and in PBEsol unless another came close there, so a higher one may be the true one. Only its likeliest places were calculated, so a lower one may have been missed. Only the nearest neighbours are listed, so longer bonds may be left out."]}, "run_times": {"this_property": ["Our DFT code, r²SCAN single point, 2 runs (16 atoms): 12 s (24 k-points) and 52 s (96 k-points) on 4 vCPUs.", "Our DFT code, r²SCAN single point with band energies (16 atoms, 24 k-points, bands at 54 k-points): 18 s on 16 vCPUs (AMD EPYC).", "Our DFT code, r²SCAN single point with band energies, 2 runs (16 atoms): 21 s (54 k-points, bands at 4 k-points) and 34 s (24 k-points, bands at 9 k-points) on 4 vCPUs.", "Our DFT code, HSE06 single point with band energies (16 atoms, 36 k-points, bands at 2 k-points): 2.8 min on 32 vCPUs (AMD EPYC).", "Our DFT code, r²SCAN DFPT Γ-point phonons, permittivity and Born charges with their ground state (16 atoms, 48 k-points, 180-point k-mesh for the density and further k-points of its own for the field's response): 13 min on 16 vCPUs (Intel Xeon).", "pydefect, finite-size charge corrections, 8 runs: 2 to 3 s each on 4 vCPUs (AMD EPYC), summing to 20 s.", "Its runs, timed or not, include those on the perfect crystal, and any on an element, but not those behind its hull of competing phases."]}}